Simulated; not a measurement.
{"formula": "Na3MnCr2O6", "space_group": "C2/m", "property": "band gap", "method": {"name": "HSE06, without phonons or spin–orbit coupling", "program": "dft", "known_error": "In our tests on 44 magnetic insulators of 3d metals, HSE06 missed the measured gap, mostly an edge of absorption, by 0.7 eV on average, and was usually too wide."}, "notes": ["Whether the gap is direct is judged in the zone of the magnetic cell, which is twice as large as the crystal's primitive cell and folds its bands.", "Excitations within a partly filled d shell can absorb light far below this gap.", "The remaining notes are on the crystal's structure and ground state.", "r²SCAN+U can choose the wrong magnetic order, or give one to a crystal that really has none."], "caution": "The crystal's structure or ground state is in some doubt; see the notes after the results.", "structure": {"cell": {"a": 5.276, "b": 8.844, "c": 5.616, "beta": 109.24}, "sites": [["Na", "2a", 0, 0, 0], ["Na", "4g", 0, 0.3336, 0], ["Mn", "2d", 0, 0.5, 0.5], ["Cr", "4h", 0, 0.1641, 0.5], ["O", "4i", 0.2193, 0, 0.7108], ["O", "8j", 0.2324, 0.3353, 0.6939]], "relaxed_in": "r²SCAN+U (U = 1.7 eV on Mn and 1 eV on Cr)", "starting_structure": "a calculated one from the Alexandria database"}, "values": {"band_gap_eV": 2.94, "gap_type": "indirect, but nearly direct", "least_direct_gap_eV": 2.95, "sizes_of_the_largest_moments_within_atomic_spheres_μB": {"Mn": 3.38, "Cr": 2.45}}, "ground_state": {"method": "r²SCAN+U", "program": "dft", "energy_above_hull_meV_per_atom": 22, "band_gap_eV": 1.43, "magnetic_order": "antiferromagnetic"}, "notes_on_the_results": {"notes": ["The remaining notes are on the crystal's structure and ground state.", "In its magnetic order, a distortion strains the crystal by up to 0.6% and shifts atoms by up to 0.02 Å, which is averaged out in the structure that is given."]}, "run_times": {"this_property": ["HSE06 single point with band energies (24 atoms, 32 k-points, bands at 5 k-points, spin-polarised): 88 s on 16 vCPUs (Intel Xeon)."]}}